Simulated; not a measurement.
{"capacitor": "A film of polar (Pca2₁) ZrO₂ (001), 8 cation planes thick, at the polar bulk's lattice, between V-ended VN(111) electrodes", "model": "It's a periodic stack at 0 K, which starts as one domain with abrupt, coherent interfaces, though the search may move their outermost anions. One slab of the electrode joins the film's top to the next image's bottom, which shorts the capacitor. The cell's area is 80.0 Å², each plane has 6 of the film's cations, and the electrodes are strained onto it. Unless a change is named, the film starts stoichiometric, with each face ending in half of a plane of O, one for each outermost cation. Polarisation is counted from the cubic fluorite's, with every O kept between its two planes of cations.", "method": "Plane-wave PAW DFT in VASP 6.6.1 at 520 eV, with 2 irreducible k-points, Gaussian smearing of 0.15 eV and no spin. For each face the learned potential PET-MAD proposed structures, from a basin-hopping search of the registry and the outermost atoms' places, at one orientation of the electrode. Where it found several low ones, they were ranked by three DFT steps each, in a film of 6 cation planes whose middle was held as in the bulk. The whole stack's atoms and its third cell vector were then relaxed in r²SCAN+rVV10, with PET-MAD proposing the steps. Every other method is a single point on that structure. A barrier is the distance from the Fermi level to the film's band edge, extrapolated to its outermost cations along the straight line of the electrostatic potential at its middle's atoms, whose slope is the field. In a polar (001) fluorite that line is fitted with a tail from each face, which falls to 31% a plane, so its field is the one that the middle would have without the faces' distortions. r²SCAN+rVV10's edges are those of a crystal that repeats the film's middle, on a Γ-centred mesh and without spin–orbit coupling. Each other method's edges are those, moved by its difference from r²SCAN+rVV10 in the bulk. r²SCAN+rVV10, PBEsol, LDA and RPBE, whose gaps are too small, are each self-consistent in the whole stack. The values with HSE06's edges keep r²SCAN+rVV10's potential and Fermi level in the stack. The polarisation is the Berry phase of the crystal that repeats the middle, and the displacement field adds the electrons' response to the film's field, by PBEsol's optical permittivity. A layer's offset is null where it lacks a fifth or more of the bulk's anions. A contact is a pair within 1.2 times the sum of its covalent radii, and isn't a bond where anions lie between two metals.", "known_errors": "These ideal interfaces miss our marks against measured ones, which are rough, oxidised and full of defects. Our 52 barriers with HSE06's edges are a mean of 0.6 eV (28%) off, counting three that we couldn't calculate as wholly wrong, and their changes between electrodes 0.47 eV (94%), with 71% of signs right. In GaN the Fermi level always came out too near the valence band, by up to 1.2 eV. In our own tests, HSE06 in the whole stack differed from its edges alone by a mean of 0.15 eV, and by up to 0.7 (25%). An electrode twice as thick moved two stacks' barriers by up to 0.07 eV (3%), and Quantum ESPRESSO matched VASP's PBEsol barriers to a mean of 0.01 eV (under 1%). The barriers' changes on switching also miss our mark. Eight are a mean of 0.7 eV (130%) from measured ones, which is worse than guessing no change. SrRuO₃'s screening length on BaTiO₃ is 2.1 and 3.4 times two measured ones. An electrode twice as thick moved two stacks' changes by 0.05 eV (14 and 10%). Faces of nearly the same energy can have very different barriers, and the search can miss a lower one. Between HfO₂, Hf₀.₅Zr₀.₅O₂ and ZrO₂ on one electrode, beyond the usual shift between those films, 30% of the barriers differed by over 0.25 eV (14% of their mean), and the worst by 2.5 eV, which can reverse the change on switching. So such a difference may come from the face that was found, and not from the film or electrode.", "numerical_checks": "The relaxation took 26 DFT points, and left a largest force of 0.037 eV/Å. With the faces' tails fitted, r²SCAN+rVV10's voltage across the film, as the top's barrier less the bottom's, is 0.37 V, where a plain line gives 0.20. A single point with spin ended with moments of up to 1.51 µB, on V, and an energy 3.019 eV a cell lower. A finer k-mesh moves PBEsol's barriers by up to 0.005 eV (0.1% of its gap), and the voltage across the film from 0.370 to 0.374 V (by 1%). Spin moves r²SCAN+rVV10's barriers by up to 0.038 eV (0.9% of its gap), and the voltage across the film from 0.369 to 0.399 V (by 8%).", "doubts": ["The electrode is strained by up to 5.0%."], "the_film's_bulk": {"lattice": "stress-free", "atoms_in_its_cell": 12, "that_cell's_r²SCAN+rVV10_edges_A": [5.269, 5.059, 5.081], "angles_deg": [90.0, 90.0, 90.0], "gaps_eV": {"r²SCAN+rVV10": 4.39, "PBEsol": 3.83, "LDA": 3.79, "RPBE": 3.93, "TASK": 5.1, "HSE06": 5.53}, "the_polar_phase's_r²SCAN+rVV10_polarisation_across_the_film_uC_per_cm2": 54.3, "its_PBEsol_optical_permittivity": 5.43}, "the_electrodes": {"crystal": "rock-salt VN", "face": "V-ended VN(111)", "r²SCAN+rVV10_bulk_a_b_c_A": [4.097, 4.097, 4.097], "principal_strains_to_fit_the_film_percent": [5.0, 4.8], "atomic_planes": 9, "atoms_in_its_first_plane": {"V": 10}}, "on_switching": {"about": "The downward state is the upward one inverted. Each polarity has its own lowest interfaces, so these include any change in their bonding or registry, which a real electrode may not follow. The effective screening length is ε₀ times the barrier's change over the displacement field's, and is negative where that bonding outweighs the imperfect screening.", "either_electrode": {"electron_barrier_with_the_polarisation_pointing_away_less_towards_it_eV": {"r²SCAN+rVV10": -0.37, "PBEsol": -0.37, "LDA": -0.38, "RPBE": -0.39, "the_methods_agree_in_sign": "yes", "PBEsol_on_a_finer_k-mesh": -0.37, "r²SCAN+rVV10_with_spin": -0.4}, "r²SCAN+rVV10_effective_screening_length_A": -0.028}}, "polarised_upwards": {"outcome": "It stays polar, with 107% of the bulk's polarisation across its middle.", "between_the_outermost_cation_planes_A": 17.68, "barriers_at_the_bottom_and_top_eV": {"HSE06's edges on r²SCAN+rVV10's line-up": {"for_electrons": [1.54, 1.91], "for_holes": [4.02, 3.65]}, "r²SCAN+rVV10": {"for_electrons": [1.13, 1.5], "for_holes": [3.29, 2.92]}, "PBEsol": {"for_electrons": [0.93, 1.3], "for_holes": [2.93, 2.56]}, "LDA": {"for_electrons": [0.89, 1.27], "for_holes": [2.93, 2.55]}, "RPBE": {"for_electrons": [0.97, 1.36], "for_holes": [2.99, 2.6]}, "PBEsol_on_a_finer_k-mesh": {"for_electrons": [0.92, 1.3], "for_holes": [2.93, 2.56]}, "r²SCAN+rVV10_with_spin": {"for_electrons": [1.1, 1.5], "for_holes": [3.33, 2.93]}}, "upward_field_in_the_film_MV_per_cm": {"r²SCAN+rVV10": 2.1, "PBEsol": 2.1, "LDA": 2.1, "RPBE": 2.2}, "r²SCAN+rVV10_in_the_middle": {"upward_polarisation_of_its_structure_at_no_field_uC_per_cm2": 57.8, "upward_displacement_field_uC_per_cm2": 58.8, "strain_across_the_film_percent": -0.3}, "r²SCAN+rVV10_cation_planes_from_the_bottom": {"height_A": [0.0, 2.51, 5.05, 7.59, 10.12, 12.65, 15.17, 17.68], "cations'_offset_above_their_layer's_anions_A": [null, 0.29, 0.3, 0.31, 0.31, 0.31, 0.31, null], "that_offset_in_the_bulk_A": [0.29, 0.29, 0.29, 0.29, 0.29, 0.29, 0.29, 0.29], "states_at_the_Fermi_level_per_eV_and_cation": [0.087, 0.0057, 0.00053, 4.2e-05, 5.7e-05, 0.00066, 0.0082, 0.14], "cations'_mean_Bader_charge_e": [2.36, 2.67, 2.68, 2.68, 2.68, 2.68, 2.67, 2.19]}, "r²SCAN+rVV10_interfaces": {"bottom": {"outermost_cations_to_the_electrode's_first_plane_A": 2.76, "that_plane's_buckling_A": 0.2, "outermost_non-metals'_heights_beyond_those_cations_A": {"O": [1.38, 1.41, 1.5, 1.52, 1.6, 1.73]}, "contacts_from_the_film_to_the_electrode": [{"pair": "O–V", "per_nm2": 22.5, "shortest_and_mean_A": [1.97, 2.17]}, {"pair": "Zr–V", "per_nm2": 23.8, "shortest_and_mean_A": [2.83, 3.37]}], "Bader_charge_of_the_electrode's_nearer_half_e_per_nm2": 4.58, "outermost_non-metals'_mean_Bader_charges_e": {"O": -1.35}, "search": "PET-MAD relaxed 192 structures, and DFT tried 4. In J/m² over the chosen one they had 0.00, 0.07, 0.09, 0.15 in r²SCAN+rVV10, roughly, and 0.00, 0.02, 0.03, 0.12 on PET-MAD."}, "top": {"outermost_cations_to_the_electrode's_first_plane_A": 2.49, "that_plane's_buckling_A": 0.32, "outermost_non-metals'_heights_beyond_those_cations_A": {"O": [0.35, 0.36, 0.56, 0.57, 1.03, 1.04]}, "contacts_from_the_film_to_the_electrode": [{"pair": "O–V", "per_nm2": 10.0, "shortest_and_mean_A": [1.93, 2.06]}, {"pair": "Zr–V", "per_nm2": 25.0, "shortest_and_mean_A": [2.72, 3.16]}], "Bader_charge_of_the_electrode's_nearer_half_e_per_nm2": 1.55, "outermost_non-metals'_mean_Bader_charges_e": {"O": -1.33}, "search": "PET-MAD relaxed 192 structures, and DFT tried 4. In J/m² over the chosen one they had 0.12, 0.22, 0.00, 0.20 in r²SCAN+rVV10, roughly, and -0.07, -0.04, 0.00, 0.01 on PET-MAD."}}, "r²SCAN+rVV10_structure": {"formula": "O96Zr48V50N40", "cell_A": [[5.269, 0.0, 0.0], [0.0, 15.177, 0.0], [-2.35, 0.682, 31.723]], "only_these_atoms_are_printed": "those from 0.7 Å inside the outermost cations' planes to 3.7 Å outside", "atoms_x_y_z_A": "N 2.53 8.54 -3.69; N 5.04 10.08 -3.67; N 2.48 11.55 -3.63; N 2.46 14.51 -3.62; N 5.04 13.10 -3.47; V 0.80 5.68 -2.86; V 3.26 6.91 -2.86; V 3.44 3.83 -2.85; V 3.19 0.98 -2.80; V 0.36 2.50 -2.72; V 0.71 14.68 -2.72; V 3.28 13.02 -2.71; V 0.71 11.56 -2.70; V 0.75 8.52 -2.69; V 3.42 10.05 -2.67; O 4.30 5.48 -1.73; O 1.66 6.93 -1.60; O 1.43 1.06 -1.52; O 3.99 2.48 -1.50; O 1.32 3.93 -1.41; O 4.05 8.58 -1.38; Zr 2.40 2.59 -0.05; Zr 5.20 0.07 -0.04; Zr 5.16 10.09 -0.03; Zr 2.55 12.68 0.00; Zr 5.24 5.06 0.05; Zr 2.60 7.74 0.06; O 3.44 0.98 0.69; O 0.82 11.72 0.69; Zr 2.97 5.00 17.63; Zr 0.32 2.71 17.66; Zr 0.10 12.75 17.67; Zr 2.76 10.16 17.68; Zr 0.22 7.76 17.72; Zr 2.84 15.12 17.75; O 2.02 12.05 18.03; O 4.67 10.86 18.04; O 1.70 6.45 18.24; O 4.28 1.29 18.25; O 4.29 6.23 18.71; O 1.62 1.46 18.72; V 1.98 12.18 20.00; V 4.54 10.76 20.02; V 4.52 4.61 20.10; V 1.96 3.09 20.13; V 1.81 6.24 20.15; V 4.34 1.60 20.16; V 4.58 7.68 20.27; V 4.51 13.69 20.28; V 1.90 9.23 20.29; V 1.87 0.02 20.32; N 2.76 4.74 21.04; N 0.08 3.01 21.04; N 0.07 0.12 21.06; N 0.12 9.26 21.07; N 2.75 7.68 21.07; N 0.22 12.19 21.08; N 2.83 10.74 21.11; N 2.70 13.67 21.12; N 0.20 6.13 21.13; N 2.73 1.52 21.21"}}, "run_times": ["r²SCAN+rVV10 relaxation of the film's bulk crystal in VASP (12 atoms): 608 s on 32 vCPUs (AMD EPYC).", "r²SCAN+rVV10, PBEsol, LDA, RPBE, TASK band edges of the film's bulk crystal in VASP (12 atoms): 92 s on 32 vCPUs (AMD EPYC).", "HSE06 band edges of the film's bulk crystal in VASP (12 atoms): 2,387 s on 32 vCPUs (AMD EPYC).", "r²SCAN+rVV10 Berry phases and PBEsol optical permittivity of the film's bulk crystal in VASP (12 atoms): 736 s on 32 vCPUs (AMD EPYC).", "r²SCAN+rVV10 relaxation of an electrode's bulk crystal in VASP (8 atoms): 736 s on 16 vCPUs (AMD EPYC).", "search for an interface's structure with the learned potential PET-MAD, 2 runs (162 atoms): 1,250 to 1,289 s each on 32 vCPUs (AMD EPYC).", "first relaxation of a capacitor with the learned potential PET-MAD, 8 runs (198 to 234 atoms): 28 to 45 s each on 8 vCPUs (AMD EPYC).", "r²SCAN+rVV10 relaxation of a capacitor in VASP, with steps from PET-MAD, 10 runs (198 to 234 atoms): 2,473 to 9,667 s each on 32 vCPUs (AMD EPYC, Intel Xeon).", "r²SCAN+rVV10 single point of a capacitor in VASP, with Bader charges by critic2 (234 atoms): 2,252 s on 32 vCPUs (Intel Xeon).", "PBEsol, LDA, RPBE single points of a capacitor in VASP (234 atoms): 2,405 s on 32 vCPUs (AMD EPYC).", "PBEsol single point of a capacitor in VASP (234 atoms): 1,888 s on 32 vCPUs (Intel Xeon).", "r²SCAN+rVV10 single point of a capacitor with spin in VASP (234 atoms): 4,569 s on 32 vCPUs (AMD EPYC).", "single points of a capacitor in VASP, with no result: 3,607 s on 32 vCPUs (AMD EPYC).", "r²SCAN+rVV10 band edges and Berry phase of a crystal that repeats the film's middle in VASP (12 atoms): 112 s on 32 vCPUs (AMD EPYC)."]}